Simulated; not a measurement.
{"formula": "Fe3Co4Al", "space_group": "P4/mmm", "property": "relaxed structure and formation energy", "method": {"name": "r²SCAN", "program": "dft", "known_error": "On magnetic metals in our tests, it missed measured formation enthalpies by 0.08 eV per atom and volumes by 2% on average. Its competing phases and elements may have used one too. Put on one zero, their energies agreed within 0.13 meV per atom in nine of ten, but about one magnetic run in fifty ended in another state."}, "notes": ["A learned potential took the relaxation's first steps, and DFT finished it. No distortion of lower symmetry was looked for, except any that an order of spins or orbitals brings, so the crystal may be unstable against one.", "The hull is built from a list of measured and predicted phases of these elements, in the same method. Most of those were relaxed by a learned potential and then loosely by DFT, which in a few left the potential's cell as it was.", "In our tests the cohesive energies of 22 transition metals missed by 0.4 eV per atom on average, and a compound carries its elements' errors in proportion.", "The states at the Fermi level are averaged over about 0.1 eV.", "A label such as Fe1 counts that element's sites, in the structure's order.", "The formation energy is relative to ferromagnetic bcc Fe, ferromagnetic fcc Co (lower in r²SCAN than its usual form) and fcc Al.", "Our list of phases has no other structure of this formula, so none was compared.", "r²SCAN puts the magnetic metals Cr, Fe and Co too low in energy beside many of their compounds, so one that has been made can seem unstable, most of all where that element is among its competing phases. In our tests, the formation energies of CoSb, Co₂P, Zr₂Co, HfCo₂, FeGe, FeSi and Cr₃Si lay about 0.1 to 0.2 eV per atom above measured ones, but those of Pt's alloys with Cr or Fe (CrPt₃, FePt, FePt₃ and Fe₃Pt) lay about as far below.", "r²SCAN can give a metal moments that are too large, or that the real one lacks, and can choose the wrong order."], "structure": {"cell": {"a": 4.013, "c": 5.683}, "sites": [["Fe", "1a", 0, 0, 0], ["Fe", "1b", 0, 0, 0.5], ["Fe", "1c", 0.5, 0.5, 0], ["Co", "4i", 0, 0.5, 0.2445], ["Al", "1d", 0.5, 0.5, 0.5]], "relaxed_in": "r²SCAN", "before_relaxation": {"source": "a calculated one from the Alexandria database", "space_group": "P4/mmm", "cell": {"a": 4.024, "c": 5.712}, "sites": [["Fe", "1a", 0, 0, 0], ["Fe", "1b", 0, 0, 0.5], ["Fe", "1c", 0.5, 0.5, 0], ["Co", "4i", 0, 0.5, 0.2455], ["Al", "1d", 0.5, 0.5, 0.5]]}}, "values": {"formation_energy_eV_per_atom": -0.31, "energy_above_hull_meV_per_atom": 0, "cohesive_energy_eV_per_atom": 4.87, "band_gap_eV": 0.0, "states_at_fermi_level_per_eV_per_atom": 0.18, "unenhanced_sommerfeld_coefficient_mJ_per_K2_per_mol_of_atoms": 0.42, "density_g_per_cm3": 7.81, "volume_Å3_per_atom": 11.44, "magnetic_order": "ferromagnetic", "kind_of_order_is_decided_in_this_method": true, "net_moment_μB_per_formula_unit": 14.95, "dimensions_of_bonding": 3, "is_polar": false, "nearest_neighbours_Å": {"Fe–Co": 2.44, "Co–Al": 2.48}, "neighbours": {"Fe1": "8 Co at 2.44 Å and 6 Fe at 2.84 Å", "Fe2": "8 Co at 2.48 Å, 4 Al at 2.84 Å and 2 Fe at 2.84 Å", "Fe3": "8 Co at 2.44 Å, 4 Fe at 2.84 Å and 2 Al at 2.84 Å", "Co": "6 Fe (4 at 2.44 and 2 at 2.48 Å), 2 Al at 2.48 Å and 6 Co (1 at 2.78, 4 at 2.84 and 1 at 2.90 Å)", "Al": "8 Co at 2.48 Å and 6 Fe at 2.84 Å"}, "lowest_mixture_of_other_formulas": [{"formula": "Fe5Co6Al", "space_group": "Immm", "share_of_atoms": 0.75, "formation_energy_eV_per_atom": -0.279, "structure_is_from": "Alexandria"}, {"formula": "Co2FeAl", "space_group": "Fm-3m", "share_of_atoms": 0.25, "formation_energy_eV_per_atom": -0.393, "structure_is_from": "the Materials Project"}], "energy_above_that_mixture_meV_per_atom": -2}, "notes_on_the_results": {"notes": ["The relaxed crystal is itself among the listed phases, one from Alexandria."]}, "run_times": {"relaxation_and_ground_state": ["The learned potential PET-OMat, first guess at the structure, which DFT may not use (8 atoms): 13 s on 4 vCPUs (AMD EPYC).", "r²SCAN single point, 11 runs (8 atoms): from 7 s (96 k-points, spin-polarised) to 30 s (864 k-points, spin-polarised) on 4 vCPUs (AMD EPYC), summing to 3.0 min.", "r²SCAN single point, 6 runs (16 atoms, spin-polarised, light settings): from 12 s (250 k-points) to 35 s (245 k-points) on 16 vCPUs, summing to 1.8 min.", "r²SCAN relaxation, 7 runs (spin-polarised): from 7 s to 42 s (both of those: 8 atoms, 392 k-points, 6 steps) on 16 vCPUs, summing to 2.5 min.", "r²SCAN single point, 5 runs (8 atoms, 490 k-points, spin-polarised, light settings): 2.8 to 4.8 min each on 4 vCPUs (AMD EPYC), summing to 17 min.", "r²SCAN single point with band energies (8 atoms, 864 k-points, bands at 205 k-points, spin-polarised): 11 s on 16 vCPUs (AMD EPYC).", "Together these used 2.5 vCPU-hours."]}}